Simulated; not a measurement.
{"formula": "ZnTe", "space_group": "F-43m", "property": "relaxed structure and ground state", "method": {"name": "r²SCAN", "program": "ABINIT 10.8.3", "in_general": "The crystal is relaxed with density functional theory in ABINIT, a plane-wave PAW code, using r²SCAN, a meta-GGA functional, with spin. DFT starts from a learned potential's guess (PET-MAD or PET-OMat) where that lies near the starting structure, and from the starting structure too where the guess goes far. A few collinear magnetic orders are tried wherever a moment survives, and the relaxation keeps the starting symmetry unless such an order lowers it. All this is at 0 K, for perfectly ordered crystals, without zero-point energy, spin–orbit coupling, a Hubbard U or long-range dispersion forces. ABINIT's PAW files are the JTH set, which was made with PBE.", "caveats": ["Spin–orbit coupling, which is left out, may narrow this gap. In our tests on 257 tellurides, pooled over methods from PBE and r²SCAN to hybrids and G₀W₀, it took 0.2 eV off the gap in the median, and up to 0.6."]}, "values": {"volume_Å3_per_atom": 28.7, "density_g_per_cm3": 5.58, "formation_energy_eV_per_atom": -0.568, "band_gap_eV": 1.78, "least_direct_gap_eV": 1.78, "magnetic_order": "none"}, "structure": {"cell": {"a": 6.124}, "sites": [["Zn", "4a", 0, 0, 0], ["Te", "4c", 0.25, 0.25, 0.25]], "relaxed_in": "r²SCAN", "starting_structure": "a measured one from the Crystallography Open Database", "before_relaxation": {"space_group": "F-43m", "cell": {"a": 6.079}, "sites": [["Zn", "4a", 0, 0, 0], ["Te", "4c", 0.25, 0.25, 0.25]]}}, "measured": ["Measured at an unlisted temperature: a = 6.089 Å (Juza et al., Zeitschrift für anorganische und allgemeine Chemie 285, 61, 1956; COD 1540181). The relaxed volume is 1.7% larger.", "The calculation began from the structure of COD 1523214 (Baudour et al., Journal of Physics and Chemistry of Solids, 1989, doi:10.1016/0022-3697(89)90493-9)."], "notes_on_the_results": {"notes": ["Relaxed ZnTe: space group F-43m, 2 atoms in the primitive cell, 28.70 Å³ per atom, 5.58 g/cm³", "Neighbours: Zn has 4 Te at 2.65 Å [ZnTe₄ tetrahedron]. Te has 4 Zn at 2.65 Å.", "Formation energy: −0.568 eV per atom, from hcp Zn (space group P6_3/mmc) and trigonal Te (space group P3_121).", "Magnetism: no moments survive from a start with parallel spins.", "Band gap (r²SCAN): 1.78 eV, direct, at Γ. Spin–orbit coupling, which is left out, may narrow this gap. In our tests on 257 tellurides, pooled over methods from PBE and r²SCAN to hybrids and G₀W₀, it took 0.2 eV off the gap in the median, and up to 0.6."]}, "run_times": {"this_calculation": ["ABINIT, r²SCAN single point, 2 runs (2 atoms): 32 s (7×7×7 k-mesh) and 46 s (5×5×5 k-mesh, spin-polarised, light settings) on 16 vCPUs (AMD EPYC).", "The learned potential PET-OMat, finite-difference Hessian to precondition DFT's relaxation (2 atoms): 9 s on 4 vCPUs (AMD EPYC).", "ABINIT, r²SCAN relaxation (2 atoms, 5×5×5 k-mesh, 3 steps): 77 s on 16 vCPUs (AMD EPYC).", "ABINIT, r²SCAN single point with band energies (2 atoms, 6×6×6 k-mesh, bands at 54 k-points): 39 s on 16 vCPUs (AMD EPYC).", "Together these used 52 vCPU-minutes."]}}